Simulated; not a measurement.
{"material": "amorphous Hf₅₅Si₄₅ oxide", "nominal_atomic_percent": {"Hf": 18.33, "O": 66.67, "Si": 15.0}, "how_its_cells_were_made": "The learned potential PET-MAD-S 1.6 cooled 6 melts of about 100 atoms (starting temperature 4100 to 4500 K) at 90 to 99 K/ps, with its pressure corrected to DFT's, to 45% of their starting temperature, and then to 300 K in a few ps. VASP, in r²SCAN+rVV10 without spin, then relaxed each glass's atoms and volume at 0 K. Springs kept the hot anions from pairing. So fast a quench leaves more disorder than a real glass has, and the composition may really crystallise or unmix.", "cell": "Number 6 of 6. One cell's values scatter about the glass's.", "atoms_in_the_cell": {"Hf": 19, "O": 68, "Si": 15}, "structure": {"method": "A learned potential's quench, last relaxed in r²SCAN+rVV10 by our DFT code.", "cubic_cell_side_angstrom": 11.132, "positions_angstrom": {"Hf": [[1.96, 8.36, 1.31], [1.82, 7.01, 8.9], [9.34, 8.92, 10.76], [10.52, 7.2, 6.69], [10.78, 2.36, 4.44], [6.81, 9.94, 9.11], [2.26, 0.4, 2.31], [5.86, 10.34, 1.23], [8.06, 3.49, 1.62], [8.82, 0.09, 2.99], [1.95, 3.64, 2.44], [8.59, 5.33, 9.32], [2.54, 1.02, 6.07], [5.83, 10.92, 5.5], [7.02, 7.22, 0.81], [5.29, 1.8, 3.09], [6.87, 5.36, 3.79], [0.48, 9.93, 4.68], [10.61, 10.21, 7.88]], "O": [[2.69, 7.16, 10.9], [5.31, 7.53, 10.93], [10.71, 6.63, 2.72], [3.3, 1.88, 7.68], [4.46, 1.25, 4.86], [7.22, 5.5, 1.59], [7.46, 10.08, 4.08], [6.82, 4.19, 5.37], [0.33, 2.95, 10.02], [6.68, 5.04, 9.47], [1.03, 1.93, 2.92], [10.13, 9.12, 6.25], [1.37, 6.32, 6.96], [6.88, 0.66, 2.03], [2.91, 8.25, 7.17], [0.73, 5.54, 9.6], [0.2, 4.23, 3.55], [10.71, 10.45, 10.04], [5.05, 2.89, 9.41], [8.69, 8.12, 1.62], [7.45, 7.29, 4.2], [9.14, 2.91, 5.38], [9.34, 4.19, 0.07], [3.02, 4.75, 3.59], [5.17, 6.18, 3.25], [5.37, 8.92, 8.17], [10.27, 0.38, 4.39], [9.57, 1.58, 10.89], [1.6, 4.4, 0.69], [6.18, 8.63, 2.28], [1.05, 10.78, 6.69], [2.84, 7.22, 2.59], [7.28, 2.32, 7.14], [10.1, 9.2, 3.4], [7.04, 10.86, 7.1], [9.16, 2.04, 2.62], [4.4, 11.1, 2.33], [11.07, 8.27, 0.87], [0.87, 0.63, 0.8], [6.41, 3.43, 2.88], [9.18, 6.36, 7.81], [7.34, 9.42, 11.06], [6.98, 1.47, 4.69], [1.39, 9.66, 2.69], [0.26, 8.26, 8.49], [3.04, 9.87, 9.02], [2.66, 3.72, 9.47], [9.56, 10.61, 1.14], [8.84, 4.77, 3.23], [3.48, 6.71, 5.15], [1.15, 2.34, 5.68], [5.12, 10.61, 10.47], [5.4, 9.06, 4.85], [10.14, 6.01, 5.18], [8.51, 7.02, 10.52], [3.15, 1.18, 10.2], [9.47, 0.69, 7.64], [4.62, 5.02, 11.02], [3.77, 6.42, 8.87], [6.67, 3.17, 0.23], [4.08, 10.59, 6.65], [7.35, 0.71, 9.32], [1.16, 8.07, 5.17], [8.72, 9.29, 8.86], [9.16, 3.45, 8.84], [2.87, 10.03, 0.51], [3.48, 2.29, 2.25], [2.1, 0.02, 4.34]], "Si": [[5.76, 4.0, 10.34], [6.65, 8.64, 3.9], [10.15, 8.06, 2.27], [3.93, 9.39, 7.71], [7.56, 2.77, 5.6], [7.9, 1.01, 7.83], [4.18, 6.48, 10.42], [3.49, 10.74, 10.31], [10.58, 0.37, 0.18], [3.63, 6.23, 3.6], [3.54, 2.41, 9.15], [2.29, 7.3, 6.0], [9.87, 2.99, 10.19], [10.25, 5.42, 3.71], [1.34, 4.17, 10.25]]}}, "density": {"method": "The volume that VASP's r²SCAN+rVV10 gave after the learned potential's quench.", "known_error": "It was 4% from the measured density (root mean square) in 45 oxide glasses and dense films.", "g_per_cm3": 5.9}, "thermal_conductivity": {"method": "Calculated by the harmonic theory of Allen and Feldman, in r²SCAN+rVV10 without spin, by our plane-wave PAW DFT code. That relaxed the cell's atoms again at its volume, to 0.003 eV/Å, and found its force constants by perturbation theory, at 500 eV and Γ. They were interpolated to 4×4×4 wavevectors, with the long-ranged forces of the Born charges. A mode's diffusivity sums its couplings to the others by the heat flux, and we gave that sum's delta function a Gaussian's standard deviation of 1.2 meV, which is four spacings of the lower half of the modes. The modes have Bose–Einstein statistics, and the structure is frozen at every temperature. Anharmonicity, the long free paths of sound waves, any electrons' heat and a film's interfaces are left out.", "known_error": "It usually reads low, and it failed its check on films. For about 55 bulk oxide glasses at room temperature, it gave a median 0.8 of the measured value, and 0.65 to 1.1 for eight in ten. About a quarter of those were measured as diffusivities, which we multiplied by our own heat capacities. For 19 oxide and nitride films the median was 0.8 too, but that range was 0.5 to 1.6, and it predicted the changes between one laboratory's films no better than assuming none. In–Zn and In–Ga–Zn oxides read 0.45 to 0.75, and no oxide of Hf or Zr could be checked. Other temperatures are nearly unchecked, and the cold values can be much lower still, as Si₃N₄'s was at 100 K.", "at_300_k_w_per_m_k": 0.611, "along_x_y_and_z_at_300_k_w_per_m_k": [0.626, 0.634, 0.572], "by_temperature_w_per_m_k": {"100 K": 0.321, "150 K": 0.428, "200 K": 0.507, "250 K": 0.566, "300 K": 0.611, "400 K": 0.671, "500 K": 0.707, "600 K": 0.731}}, "dielectric_response": {"method": "Perturbation theory in r²SCAN+rVV10 by our DFT code, on a shifted 2×2×2 mesh, with the ions' part from the harmonic modes at Γ. One soft mode can dominate that part in a cell.", "known_error": "These weren't themselves checked against measurements. In 356 oxide cells both constants were a median 2% above those of a method in VASP, whose static constant erred by about 25% against measured oxides. That one was 1.6 to 1.8 times too high for five of nine films with much La or Zr, and only 0.4 to 0.6 of the four highest measured constants, those of Nb₂O₅, SrTa₂O₆, LaLuO₃ and a bismuth borate.", "electronic_dielectric_constant": 3.2, "static_dielectric_constant": 9.65, "mean_born_charges_e": {"Hf": 4.63, "O": -2.06, "Si": 3.49}}, "run_times": ["r²SCAN+rVV10 relaxation, perturbation theory with a field and Allen–Feldman sums in our DFT code (102 atoms): 701 s on 16 vCPUs (AMD EPYC)."]}